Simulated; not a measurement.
{"formula": "Dy4CoCd", "space_group": "F-43m", "property": "orbital make-up of the electronic states", "method": {"name": "r²SCAN, with Löwdin's projections of the states", "program": "our DFT code", "known_error": "In our tests on 61 crystals, our DFT code and VASP agreed within 0.05 eV on a centre and 1 point on a share nine times in ten, but another choice of orbitals often changes a share by 10 to 60% of itself, and typically moves a centre by 0.1 eV, or by 0.3 for an early metal's d and 0.7 for a metal's p."}, "notes": ["Our DFT code projects the states on free atoms' orbitals, made orthogonal by Löwdin's method, and our own script averages over energy, so counts and shares are approximate.", "A shell's centre is the mean energy of the middle 80% of its filled states, over all its element's atoms, and its marks are the means around their 10% and 90% points. Its count includes its share of the bonds, so a formally empty shell has one too.", "In our tests against measurement (in arXiv:1505.05245 and arXiv:2007.11150), r²SCAN put the d states of Zn and Cd 1.6 to 3.2 eV too high.", "Energies are from the Fermi level, and states are counted down to −12 eV, or −17 for Dy 5d and Cd 4d. A shell may have gaps between its marks, so its centre is a mean and needn't be a level. Weight in a distant band can pull a mark far out, and the centre too.", "Densities of states are of both spins, and are converged to about 5%, except beside narrow peaks and in dips. Those at the Fermi level are averaged over about 0.1 eV, so beside a steep edge they take in its tail.", "The rest of the states lies in shells that aren't named, such as most elements' outer s, or in no orbital, as between the atoms. Most metals' empty p shells aren't projected on, so their neighbours' counts and shares take in part of that weight.", "The d shell of Dy is wide enough to take in part of the neighbours' states, so its weight in the filled states and at the Fermi level can be too high.", "The remaining notes are on the crystal's structure and ground state.", "Dy is calculated as trivalent, with its 4f electrons held in the core, so their moment and levels are left out. Its PAW file is pslibrary's, regenerated with an added f projector that was set by agreement with VASP."], "values": {"filled_shells": {"Dy 5d": {"electrons_per_atom": 2.3, "centre_eV": -1.38, "lower_mark_eV": -3.1, "upper_mark_eV": -0.2}, "Co 3d": {"electrons_per_atom": 8.0, "centre_eV": -1.45, "lower_mark_eV": -2.1, "upper_mark_eV": -0.8}, "Cd 4d": {"electrons_per_atom": 9.9, "centre_eV": -8.91, "lower_mark_eV": -9.3, "upper_mark_eV": -8.6}}, "states_at_the_fermi_level_per_eV_per_atom": 0.71, "mean_states_per_eV_per_atom_in_ranges_from_the_fermi_level": {"−1.5 to 0 eV": 1.17, "−0.3 to 0 eV": 0.96, "0 to 0.3 eV": 0.7, "0 to 1.5 eV": 0.92}, "shares_at_the_fermi_level_percent": {"Dy 5d": 75, "Co 3d": 8, "the rest": 17}, "states_at_the_fermi_level_per_eV_per_atom_of_its_element": {"Dy 5d": 0.79, "Co 3d": 0.34, "Cd 4d": 0.014}}, "structure": {"cell": {"a": 13.33}, "sites": [["Dy", "16e", 0.0964, 0.0964, 0.0964], ["Dy", "24f", 0.3109, 0, 0], ["Dy", "24g", 0.5615, 0.25, 0.25], ["Co", "16e", 0.8905, 0.8905, 0.8905], ["Cd", "16e", 0.3298, 0.3298, 0.3298]], "relaxed_in": "r²SCAN", "starting_structure": "a calculated one from the Materials Project"}, "ground_state": {"method": "r²SCAN", "program": "our DFT code", "energy_above_hull_meV_per_atom": 0, "magnetic_order_without_4f_moments": "none"}, "notes_on_the_results": {"notes": ["Within 1.5 eV of the Fermi level the density of states, per eV and atom and averaged over about 0.1 eV, is highest (1.91) at −1.40 eV. It stays above half of that from −2.28 to −0.98 eV, which reaches beyond those 1.5 eV. Within 1.5 eV of the Fermi level it is lowest (0.41) at +1.45 eV."]}, "run_times": {"this_property": ["Our DFT code, r²SCAN single point with density of states (24 atoms, 5×5×5 k-mesh, 9×9×9 k-mesh for the density of states): 1.8 min on 16 vCPUs (AMD EPYC)."]}}